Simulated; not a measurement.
{"material": "amorphous Mg₂Nb₂O₇ on GaN", "family": "amorphous insulators on GaN and silicon carbide", "design": {"channel": "GaN", "host": "Mg", "guest": "Nb", "share": 0.5, "nitrogen": 0}, "what": "one cell of amorphous Mg₂Nb₂O₇", "formula": "Mg20Nb20O70", "method": "Quenched from the melt with the learned potential PET-MAD, which also gave the vibrations, and relaxed with its cell in r²SCAN (our DFT code). The gap with vibrations is from one snapshot, so its difference from the gap at rest is noisy. A gap is at Γ. It passes over one filled level for every 20 anions, and up to as many empty ones that are spread over fewer than ten atoms. The number of empty levels that are passed over is 0 in r²SCAN, 0 in HSE06, and in dielectric-dependent PBE0 0 at rest and 1 in the snapshot. So those four gaps may not all end on the same level. With no empty level passed over in each, and the same filled ones, the gaps would be 3.70, 4.79, 5.95 and 5.51 eV. Our DFT code is version 0.2.0, and VASP is version 6.6.1, in our patched build r10. PET-MAD gives forces in two ways, as the gradient of its energy and by a quicker direct prediction, which needn't agree with it. This cell was quenched with the gradient, and the glasses in the method's own check against measurements with the direct forces. The optical permittivity is from r²SCAN in VASP.", "check_against_measurements": {"summary": "Barriers for holes were compared with 18 photoemission values from three groups, mostly of simple oxides on GaN. A change of insulator within one group's values was 0.63 eV off, against 1.03 eV for predicting no change, but among the metal oxides alone it was hardly better than predicting no change. Barriers for electrons failed the same check (1.6 eV off, no better than no change), and oxynitrides, the interface's own dipole and the other properties are unchecked.", "properties": {"barrier for holes": {"bar": "missed, with an error in a change of 0.63 eV, where 0.5 was allowed and predicting no change gives 1.03", "least_change_taken_as_resolved": "0.65 eV"}}, "failed": {"barrier for electrons": "an error in a change of 1.63 eV, against a bar of 0.50 and 1.60 for predicting no change"}}, "known_limit": "Against 12 measured cases on GaN and SiC, ten of this method's conduction edges were within about 0.8 eV, as often high as low. MgO's was about 3 eV too low, and that of an oxide of Al and Ti 1.5 eV too high. So a change in the barrier for electrons between insulators was no better than predicting none.", "caveats": ["By our own rule, a cell is partly crystallised if its cations' strongest Bragg peak is over half a perfect crystal's. Glassy ones have 0.15 to 0.4 of it, and some lie between.", "The hybrid's gaps of these glasses can miss those of real films by about 2 eV either way. Silica's is 9.9 eV against a measured 8.9 (Afanas'ev and Stesmans, 2000), and MgO's barriers on GaN are 2.3 eV for holes and 0.1 for electrons, against a measured 1.2 and 2.8 (Supardan and colleagues, 2019)."], "quench_ps": 14.4, "partly_crystallised": false, "density_g_cm3": 3.738, "optical_permittivity_zz": 3.418, "gap_ev": {"r2scan": 3.699, "hse06": 4.789, "dielectric_dependent_pbe0": 5.954, "dielectric_dependent_pbe0_with_vibrations": 5.803}, "cations": {"Mg": {"anions_around": 4.8, "median_bond_angstrom": 2.028}, "Nb": {"anions_around": 5.3, "median_bond_angstrom": 1.922}}, "largest_force_left_ev_angstrom": 0.043, "structure_from_learned_potential": {"lattice_angstrom": [[11.587, 0.0, 0.0], [0.0, 11.587, 0.0], [0.0, 0.0, 11.587]], "sites_fractional": [["O", 0.4018, 0.2364, 0.3507], ["O", 0.64, 0.4873, 0.1765], ["O", 0.511, 0.2336, 0.9054], ["O", 0.4549, 0.9452, 0.7232], ["O", 0.9964, 0.7601, 0.0944], ["Mg", 0.2828, 0.9116, 0.3389], ["O", 0.0231, 0.6672, 0.38], ["O", 0.7938, 0.1199, 0.0207], ["O", 0.7911, 0.7109, 0.2271], ["Nb", 0.7448, 0.8619, 0.2117], ["O", 0.5909, 0.4673, 0.9172], ["Mg", 0.2284, 0.9564, 0.8762], ["O", 0.4499, 0.9876, 0.3385], ["O", 0.0171, 0.6871, 0.842], ["Mg", 0.0606, 0.6578, 0.2163], ["O", 0.5538, 0.7145, 0.8497], ["Mg", 0.291, 0.402, 0.3773], ["Nb", 0.1553, 0.1837, 0.1892], ["Mg", 0.3996, 0.7657, 0.7853], ["Nb", 0.918, 0.2409, 0.4619], ["Mg", 0.6727, 0.205, 0.6316], ["O", 0.533, 0.674, 0.3242], ["O", 0.9932, 0.2674, 0.1314], ["Mg", 0.8165, 0.4604, 0.6619], ["O", 0.4258, 0.0486, 0.0851], ["O", 0.3807, 0.6709, 0.63], ["O", 0.1593, 0.5066, 0.7181], ["O", 0.1176, 0.4801, 0.0034], ["O", 0.8481, 0.1824, 0.3265], ["O", 0.1859, 0.307, 0.2778], ["O", 0.5981, 0.3626, 0.3744], ["Mg", 0.9608, 0.7103, 0.5326], ["O", 0.9498, 0.333, 0.6572], ["O", 0.5724, 0.5729, 0.5165], ["O", 0.3404, 0.1023, 0.8553], ["O", 0.9972, 0.3194, 0.8896], ["Nb", 0.6081, 0.522, 0.3671], ["Nb", 0.7711, 0.0374, 0.8913], ["Nb", 0.467, 0.7093, 0.4989], ["O", 0.7575, 0.5851, 0.7679], ["Nb", 0.0532, 0.9082, 0.1398], ["O", 0.7043, 0.9268, 0.3466], ["O", 0.4066, 0.2698, 0.1255], ["O", 0.7659, 0.6606, 0.0121], ["O", 0.3221, 0.1204, 0.5541], ["Nb", 0.4423, 0.1159, 0.244], ["O", 0.0388, 0.069, 0.2159], ["Mg", 0.9315, 0.5248, 0.3842], ["Nb", 0.4666, 0.896, 0.0524], ["O", 0.965, 0.8716, 0.5875], ["O", 0.428, 0.4867, 0.2982], ["O", 0.4078, 0.5897, 0.083], ["O", 0.5917, 0.9933, 0.9251], ["Nb", 0.1508, 0.67, 0.7651], ["Mg", 0.8834, 0.1293, 0.1675], ["O", 0.2125, 0.8351, 0.7539], ["Nb", 0.3826, 0.6403, 0.2275], ["Nb", 0.5114, 0.0636, 0.8004], ["Mg", 0.317, 0.4998, 0.6224], ["O", 0.9984, 0.3713, 0.4267], ["O", 0.9965, 0.1361, 0.5616], ["O", 0.1236, 0.7159, 0.6004], ["Nb", 0.7864, 0.555, 0.1546], ["Nb", 0.9824, 0.3917, 0.0314], ["O", 0.591, 0.1752, 0.2319], ["Nb", 0.5444, 0.3624, 0.7972], ["O", 0.9445, 0.5194, 0.1962], ["O", 0.2025, 0.1923, 0.0308], ["O", 0.1528, 0.8493, 0.2443], ["Nb", 0.4348, 0.218, 0.5165], ["Mg", 0.1506, 0.391, 0.8443], ["O", 0.9175, 0.5505, 0.5599], ["O", 0.1269, 0.9511, 0.009], ["Mg", 0.5211, 0.3572, 0.2137], ["O", 0.8301, 0.8944, 0.9065], ["O", 0.897, 0.1139, 0.8021], ["O", 0.1608, 0.2591, 0.741], ["Mg", 0.5801, 0.9712, 0.4468], ["Mg", 0.907, 0.7502, 0.9511], ["Nb", 0.3543, 0.2342, 0.9789], ["Mg", 0.2838, 0.5367, 0.9876], ["Mg", 0.1841, 0.6619, 0.4347], ["Mg", 0.0652, 0.4595, 0.5744], ["O", 0.2782, 0.6482, 0.8627], ["O", 0.8725, 0.9468, 0.1631], ["O", 0.3103, 0.3749, 0.921], ["O", 0.6816, 0.3578, 0.7135], ["Mg", 0.2629, 0.1352, 0.7059], ["O", 0.336, 0.7429, 0.3991], ["O", 0.8285, 0.4479, 0.0267], ["Nb", 0.1152, 0.9017, 0.6184], ["O", 0.4386, 0.451, 0.7325], ["O", 0.7745, 0.2768, 0.518], ["O", 0.2259, 0.6123, 0.2409], ["O", 0.5892, 0.1357, 0.4909], ["Mg", 0.6842, 0.2174, 0.3702], ["O", 0.6223, 0.8606, 0.1064], ["O", 0.675, 0.0862, 0.7498], ["O", 0.497, 0.2118, 0.6873], ["O", 0.1938, 0.9248, 0.4872], ["Nb", 0.6631, 0.6108, 0.8879], ["O", 0.3754, 0.8668, 0.928], ["O", 0.7678, 0.5319, 0.3436], ["Nb", 0.0099, 0.1965, 0.7215], ["O", 0.3789, 0.3637, 0.5331], ["O", 0.209, 0.5043, 0.4865], ["O", 0.1251, 0.0377, 0.7258], ["O", 0.3948, 0.8112, 0.1679], ["O", 0.5445, 0.8364, 0.5331], ["O", 0.2648, 0.0775, 0.2455]]}, "structure_after_r2scan": {"lattice_angstrom": [[11.535, -0.022, 0.145], [-0.022, 11.485, -0.073], [0.145, -0.073, 11.617]], "sites_fractional": [["O", 0.4035, 0.2283, 0.3447], ["O", 0.6392, 0.4751, 0.1838], ["O", 0.5156, 0.2364, 0.9045], ["O", 0.4598, 0.945, 0.7201], ["O", 0.9968, 0.7526, 0.0962], ["Mg", 0.2802, 0.9143, 0.3414], ["O", 0.0192, 0.6711, 0.3804], ["O", 0.7962, 0.1158, 0.0213], ["O", 0.784, 0.7032, 0.2287], ["Nb", 0.7473, 0.8602, 0.2145], ["O", 0.5846, 0.4781, 0.9156], ["Mg", 0.2199, 0.9711, 0.8738], ["O", 0.4523, 0.9798, 0.337], ["O", 0.0131, 0.6865, 0.84], ["Mg", 0.0615, 0.6529, 0.217], ["O", 0.5393, 0.7438, 0.9024], ["Mg", 0.2856, 0.3971, 0.3811], ["Nb", 0.1613, 0.1785, 0.1869], ["Mg", 0.3893, 0.7812, 0.7836], ["Nb", 0.9218, 0.242, 0.4595], ["Mg", 0.6739, 0.2097, 0.6306], ["O", 0.5316, 0.6666, 0.3252], ["O", 0.9995, 0.263, 0.1282], ["Mg", 0.8124, 0.4742, 0.6696], ["O", 0.4426, 0.0289, 0.0826], ["O", 0.3749, 0.6775, 0.632], ["O", 0.1601, 0.5122, 0.7174], ["O", 0.1177, 0.4815, 0.0025], ["O", 0.8535, 0.1834, 0.324], ["O", 0.1845, 0.3012, 0.2804], ["O", 0.59, 0.3534, 0.3888], ["Mg", 0.9573, 0.7175, 0.5356], ["O", 0.9463, 0.3409, 0.6624], ["O", 0.5626, 0.5703, 0.5194], ["O", 0.3417, 0.1103, 0.8488], ["O", 0.0034, 0.3156, 0.8875], ["Nb", 0.6029, 0.5138, 0.3725], ["Nb", 0.7732, 0.0363, 0.8899], ["Nb", 0.4625, 0.7101, 0.4973], ["O", 0.7366, 0.6074, 0.7702], ["Nb", 0.0551, 0.9027, 0.1405], ["O", 0.7074, 0.9297, 0.3489], ["O", 0.4059, 0.2592, 0.124], ["O", 0.7649, 0.6524, 0.0152], ["O", 0.3366, 0.1087, 0.5513], ["Nb", 0.4498, 0.0996, 0.2326], ["O", 0.0445, 0.0661, 0.2197], ["Mg", 0.9277, 0.5269, 0.3894], ["Nb", 0.478, 0.873, 0.0278], ["O", 0.9594, 0.8789, 0.5954], ["O", 0.4268, 0.4787, 0.3051], ["O", 0.4074, 0.5633, 0.087], ["O", 0.5949, 0.9905, 0.9163], ["Nb", 0.1502, 0.6764, 0.7642], ["Mg", 0.8888, 0.1257, 0.1655], ["O", 0.2094, 0.8425, 0.7525], ["Nb", 0.385, 0.6305, 0.2264], ["Nb", 0.5151, 0.0663, 0.7971], ["Mg", 0.316, 0.501, 0.6203], ["O", 0.0001, 0.3763, 0.4292], ["O", 0.0004, 0.1424, 0.5614], ["O", 0.1201, 0.7214, 0.6003], ["Nb", 0.7859, 0.546, 0.1608], ["Nb", 0.9847, 0.3875, 0.0312], ["O", 0.595, 0.1728, 0.2314], ["Nb", 0.54, 0.3673, 0.7926], ["O", 0.9442, 0.5142, 0.1992], ["O", 0.205, 0.1873, 0.0255], ["O", 0.1598, 0.8458, 0.2388], ["Nb", 0.4383, 0.2168, 0.5048], ["Mg", 0.1553, 0.3942, 0.8405], ["O", 0.9143, 0.5573, 0.5647], ["O", 0.1166, 0.952, 0.0057], ["Mg", 0.5152, 0.3438, 0.223], ["O", 0.8297, 0.8911, 0.904], ["O", 0.8993, 0.1146, 0.8005], ["O", 0.1641, 0.2689, 0.7278], ["Mg", 0.5787, 0.9699, 0.4485], ["Mg", 0.9063, 0.7498, 0.9551], ["Nb", 0.357, 0.2373, 0.975], ["Mg", 0.2828, 0.5412, 0.9844], ["Mg", 0.1814, 0.6648, 0.4319], ["Mg", 0.0627, 0.4639, 0.5771], ["O", 0.2757, 0.6571, 0.8639], ["O", 0.8784, 0.9435, 0.1643], ["O", 0.3144, 0.3782, 0.9164], ["O", 0.6813, 0.3671, 0.7133], ["Mg", 0.2678, 0.1431, 0.6989], ["O", 0.3353, 0.7469, 0.3977], ["O", 0.8293, 0.4396, 0.0303], ["Nb", 0.1111, 0.9079, 0.6198], ["O", 0.4394, 0.4594, 0.7275], ["O", 0.7773, 0.2775, 0.5159], ["O", 0.2267, 0.6093, 0.2449], ["O", 0.5935, 0.134, 0.4922], ["Mg", 0.6882, 0.2135, 0.3695], ["O", 0.6332, 0.8718, 0.1088], ["O", 0.6786, 0.0924, 0.7488], ["O", 0.4992, 0.2188, 0.6865], ["O", 0.1854, 0.9307, 0.4851], ["Nb", 0.6526, 0.6236, 0.9003], ["O", 0.3608, 0.8836, 0.9247], ["O", 0.7647, 0.5216, 0.3479], ["Nb", 0.0103, 0.2046, 0.7218], ["O", 0.3681, 0.3565, 0.5357], ["O", 0.2085, 0.5088, 0.4869], ["O", 0.1275, 0.0455, 0.7271], ["O", 0.4114, 0.787, 0.1469], ["O", 0.5484, 0.8321, 0.5326], ["O", 0.2715, 0.0717, 0.2393]]}, "run_times": ["r²SCAN and HSE06 on the channel's crystal in our DFT code (4 atoms): 11 s on 16 vCPUs (Intel Xeon).", "melt and quench of the insulator on the channel with PET-MAD, 10 runs (287 atoms): 657 to 1,606 s each on 16 vCPUs (AMD EPYC, Intel Xeon).", "r²SCAN relaxation of the stack in our DFT code, 10 runs (377 atoms): 458 to 777 s each on 16 vCPUs (AMD EPYC, Intel Xeon).", "melt, quench and vibrations of the glass with PET-MAD, on its energy's gradient, 6 runs (110 atoms): 4,148 to 4,518 s each on 4 vCPUs (AMD EPYC).", "r²SCAN relaxation of the glass in our DFT code, 6 runs (110 atoms): 170 to 470 s each on 16 vCPUs (AMD EPYC, Intel Xeon).", "levels of the glass in our DFT code, once with HSE06 and twice with dielectric-dependent PBE0, 6 runs (110 atoms): 297 to 519 s each on 16 vCPUs (AMD EPYC)."]}